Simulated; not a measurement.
{"formula": "K2SiO3", "space_group": "P2_1/c", "property": "relaxed structure and ground state", "method": {"name": "revPBE", "program": "dft", "in_general": "The crystal is relaxed with density functional theory in a plane-wave PAW code, using revPBE, a GGA functional, with spin. DFT starts from a learned potential's guess (PET-MAD or PET-OMat) where that lies near the starting structure, and from the starting structure too where the guess goes far. A few collinear magnetic orders are tried wherever a moment survives, and the relaxation keeps the starting symmetry unless such an order lowers it. All this is at 0 K, for perfectly ordered crystals, without zero-point energy, spin–orbit coupling, a Hubbard U or long-range dispersion forces."}, "values": {"volume_Å3_per_atom": 18.71, "density_g_per_cm3": 2.28, "formation_energy_eV_per_atom": -2.199, "band_gap_eV": 3.73, "least_direct_gap_eV": 3.73, "magnetic_order": "none"}, "structure": {"cell": {"a": 6.412, "b": 13.667, "c": 16.209, "beta": 108.45}, "sites": [["K", "4e", -0.0123, 0.0941, 0.4184], ["K", "4e", 0.0813, 0.1387, 0.864], ["K", "4e", 0.1322, 0.6727, 0.299], ["K", "4e", 0.2787, 0.58, 0.5246], ["K", "4e", 0.3688, 0.5183, 0.7898], ["K", "4e", 0.4646, 0.6782, 0.9837], ["Si", "4e", 0.1491, 0.1476, 0.6431], ["Si", "4e", 0.274, 0.1365, 0.1147], ["Si", "4e", 0.4488, 0.2311, 0.2965], ["O", "4e", 0.0859, 0.6185, 0.8459], ["O", "4e", 0.1128, 0.0463, 0.1205], ["O", "4e", 0.119, 0.2603, 0.5958], ["O", "4e", 0.3037, 0.7478, 0.64], ["O", "4e", 0.2499, 0.0729, 0.5877], ["O", "4e", 0.2786, 0.1839, 0.3422], ["O", "4e", 0.3376, 0.1639, 0.7439], ["O", "4e", 0.4046, 0.1248, 0.0443], ["O", "4e", 0.4635, 0.1557, 0.2145]], "relaxed_in": "revPBE", "starting_structure": "a measured one from the Crystallography Open Database", "before_relaxation": {"space_group": "P2_1/c", "cell": {"a": 6.27, "b": 12.808, "c": 15.788, "beta": 107.47}, "sites": [["K", "4e", 0.0203, 0.1136, 0.4194], ["K", "4e", 0.1092, 0.1185, 0.8619], ["K", "4e", 0.1189, 0.6938, 0.3005], ["K", "4e", 0.2738, 0.5856, 0.5283], ["K", "4e", 0.3442, 0.5062, 0.7802], ["K", "4e", 0.4253, 0.645, 0.9961], ["Si", "4e", 0.1718, 0.1206, 0.6372], ["Si", "4e", 0.2729, 0.1506, 0.1034], ["Si", "4e", 0.467, 0.245, 0.2875], ["O", "4e", 0.0604, 0.5869, 0.8501], ["O", "4e", 0.1018, 0.0627, 0.1131], ["O", "4e", 0.1327, 0.2363, 0.5846], ["O", "4e", 0.28, 0.7324, 0.655], ["O", "4e", 0.2825, 0.0426, 0.5838], ["O", "4e", 0.3049, 0.1966, 0.3375], ["O", "4e", 0.3492, 0.1441, 0.7373], ["O", "4e", 0.3991, 0.1306, 0.0325], ["O", "4e", 0.4681, 0.1689, 0.2026]]}}, "measured": ["Measured at an unlisted temperature: a = 6.270 Å, b = 12.808 Å, c = 15.788 Å and β = 107.47° (Revue de Chimie Minerale 18, 593, 1981; COD 1530995). The relaxed volume is 11.4% larger. In the measured cell, the relaxed fractional coordinates put the farthest atom 0.56 Å from its measured place. One K atom's 2 nearest Si in the measured crystal lie at a mean of 3.27 Å, and in the relaxed one the same atoms lie at a mean of 3.51 Å. One K atom's 6 nearest O in the measured crystal lie at a mean of 2.79 Å, and in the relaxed one the same atoms lie at a mean of 2.99 Å. Either the calculation or the measurement may be at fault, since published coordinates are often much less sure than the cell."], "notes_on_the_results": {"notes": ["Relaxed K₂SiO₃: space group P2_1/c, 72 atoms in the primitive cell, 18.71 Å³ per atom, 2.28 g/cm³", "Neighbours: K1 has 6 O (4 at 2.73 to 2.82 and 2 at 3.27 to 3.55 Å), 2 Si at 3.48 and 3.53 Å and 3 K (1 at 3.53, 1 at 3.56 and 1 at 3.66 Å) [2 more O at 3.99 to 4.01 Å]. K2 has 6 O at 2.81 to 3.24 Å. K3 has 7 O at 2.68 to 3.31 Å [1 more O at 3.64 Å]. K4 has 6 O (5 at 2.68 to 2.93 and 1 at 3.45 Å), 1 Si at 3.30 Å and 1 K at 3.44 Å [1 more O at 3.95 Å]. K5 has 6 O at 2.65 to 3.00 Å. K6 has 5 O at 2.78 to 3.19 Å [1 more O at 3.50 Å]. Si1, Si2 and Si3 have 4 O at 1.62 to 1.71 Å [SiO₄ tetrahedron, angles 104 to 117°]. O1, O4, O6 and O8 have 1 Si at 1.62 to 1.63 Å and 5 K at 2.65 to 3.31 Å. O2 has 1 Si at 1.63 Å and 5 K at 2.75 to 2.91 Å. O3 has 2 Si at 1.70 and 1.71 Å (134° apart) and 4 K (1 at 2.84 and 3 at 3.45 to 3.55 Å). O5 has 1 Si at 1.62 Å and 4 K at 2.72 to 2.85 Å. O7 and O9 have 2 Si at 1.71 Å (129 to 130° apart) and 2 K at 2.68 to 2.94 Å. The shortest Si–Si distance is 3.09 Å.", "DFT ends in this structure from a learned potential's guess, which lay near the starting structure.", "Formation energy: −2.199 eV per atom, from bcc K (space group Im-3m), Si (space group Fd-3m) and O₂ molecules.", "Magnetism: no moments survive from a start with parallel spins.", "Band gap (revPBE): 3.73 eV, direct, at Γ."]}, "run_times": {"this_calculation": ["The learned potential PET-MAD, first guess at the structure, which DFT may not use (72 atoms): 20 s on 4 vCPUs (AMD EPYC).", "revPBE single point, 2 runs (72 atoms): 45 s (45 k-points) and 55 s (8 k-points, spin-polarised) on 16 vCPUs (Intel Xeon).", "revPBE relaxation, 2 runs (72 atoms, 8 k-points): 59 s (2 steps) and 65 s (9 steps) on 16 vCPUs (Intel Xeon).", "revPBE single point with band energies, 2 runs (72 atoms, 8 k-points): 32 s (bands at 5 k-points) and 47 s (bands at 27 k-points) on 16 vCPUs (Intel Xeon).", "Together these used 82 vCPU-minutes."]}}